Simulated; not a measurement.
{"series": "the O vacancy in a stack of HfO₂ on Si(001), by its depth at interface 2, the lower (001) face of Si under HfO₂", "what_changes": "its depth, and with it the local bonds and strain, and the potential of any built-in field, which in a glass is an accident of this small cell", "about": "These values are gathered from the members' own records, and the series may have further members that aren't given here. A pair of members is compared in the methods that have both. The methods disagree on it if two put it in opposite orders, each by more than any stated margin, and it's otherwise too close to tell if one is within that margin. Signs are counted likewise. A percentage is null where the mean size is within the margin. Agreement between methods doesn't show that they're right.", "quantities": [{"quantity": "the level +2/+1, in eV over the valence edge of Si", "methods_and_checks": ["Plane-wave PAW DFT, with waves that fade out about a cutoff of 510 eV and end at 561, the one k-point (¼, ¼, ¼) and 0.01 eV of Gaussian smearing. The meta-GGA r²SCAN and the screened hybrid HSE06 each relaxed all the atoms, at a fixed lattice. Each cell is a periodic stack of 200 to 350 atoms or so, and a charge's images are corrected for in a model of layered dielectrics. Each charge has the lowest form that a search found near that site with the charge kept at the defect. Where a level lies outside the stack's gap, one of its charges is only metastable, and may lie several eV over a form that gives its carrier to the bands. A layer's band edges are calculated apart, in the same functional on a k-mesh, and lined up by the potential at its inner atoms. They are the bulk material's, and lack a thin layer's confinement, though a monolayer's are those of the lone sheet. A crystal's have r²SCAN's shift from spin–orbit coupling, which nothing else has, and a glass's lie in the tails of its bands. Against 10 measured levels of dangling bonds at Si and SiC under SiO₂, HSE06 was 0.58 eV off on average (28% of the gap). That failed our check, as it did no better between like cases than predicting no change. On Si its +1/0 levels were on average 0.31 eV too low (28%), and its 0/−1 levels 0.13 eV too high (12%). On SiC those of a C adatom over a second-layer C, which may not be the measured centre, were 2.01 eV too high (62%). Against 46 measured levels of main-group defects in bulk crystals, placed in the middle of such stacks' channels, HSE06 gave a value for 43, and was 0.13 eV off on average (7% of the gap). That missed our marks, but beat predicting no change between like cases. Against 24 measured levels of transition metals placed likewise, HSE06 was 0.18 eV off on average (13% of the gap). That passed our check. Against 9 measured levels in insulators, which are less surely assigned, HSE06 gave a value for 7, and was 0.54 eV off on average (8% of the insulator's calculated gap), mostly too low. That missed our marks, but beat predicting no change between like cases. Against 36 measured valence offsets at insulators, HSE06 was 0.73 eV off on average (36% of their size), mostly too low. That missed our marks, but beat predicting no change between like cases. HSE06's isotropic hyperfine couplings were a median of 22% from 9 measured ones. That missed our marks, but beat predicting no change between like cases. No vacancy was annealed. An ionic glass can close up around an ionised one, so charge +2 may reach lower forms, which would raise its levels. In two bulk cells of amorphous IGZO, anneals gained 0.5 to 0.9 eV, though much of that may have been the glass's own ageing."], "members": [{"member": "6.6 Å into the amorphous HfO₂ from interface 2, the lower (001) face of Si under HfO₂ (at O233, which was bonded to three Hf)", "note": "In HSE06 these two charges are never the lowest together.", "HSE06": 1.4, "HISS": 1.56, "TASK": 1.32, "r²SCAN": 1.07}, {"member": "5.2 Å into the amorphous HfO₂ from interface 2, the lower (001) face of Si under HfO₂ (at O183, which was bonded to three Hf)", "note": "In HSE06 these two charges are never the lowest together. In HSE06's charge +2 every held start rebonded, so that the defect left the site at which it was made, or spread into the glass. A level to a charge that stayed includes that rearrangement, which needn't be undone when the carrier returns. In r²SCAN charge +2 lies 0.70 eV lower, by its relaxation alone, once the defect has moved to a site nearby, which r²SCAN's values leave out and the other functionals' include. So its levels and U with that charge don't compare with theirs. In charge +2 the atoms ended in different forms in HSE06 and r²SCAN, so part of their difference is one of structure.", "HSE06": 2.46, "HISS": 2.77, "TASK": 2.06}, {"member": "4.2 Å into the amorphous HfO₂ from interface 2, the lower (001) face of Si under HfO₂ (at O196, which was bonded to three Hf)", "note": "In HSE06 these two charges are never the lowest together. In HSE06's charge +2 every held start rebonded, so that the defect left the site at which it was made, or spread into the glass. A level to a charge that stayed includes that rearrangement, which needn't be undone when the carrier returns. A cell of twice the area moves HSE06's energy of charge +2 by -0.50 eV, so the values aren't converged to better than that."}, {"member": "3.2 Å into the amorphous HfO₂ from interface 2, the lower (001) face of Si under HfO₂ (at O175, which was bonded to three Hf)", "note": "A cell of twice the area moves HSE06's energy of charge +2 by -0.17 eV, so the values aren't converged to better than that.", "TASK": 0.2, "r²SCAN": 0.08}, {"member": "2.6 Å into the amorphous HfO₂ from interface 2, the lower (001) face of Si under HfO₂ (at O155, which was bonded to three Hf)", "HSE06": 1.31, "HISS": 1.45, "TASK": 1.09, "r²SCAN": 1.04}, {"member": "1.0 Å into the amorphous HfO₂ from interface 2, the lower (001) face of Si under HfO₂ (at O120, which was bonded to one Hf and one Si)", "HSE06": -0.02, "HISS": 0.07, "TASK": -0.36}]}, {"quantity": "the level +2/0, in eV over the valence edge of Si", "methods_and_checks": ["Plane-wave PAW DFT, with waves that fade out about a cutoff of 510 eV and end at 561, the one k-point (¼, ¼, ¼) and 0.01 eV of Gaussian smearing. The meta-GGA r²SCAN and the screened hybrid HSE06 each relaxed all the atoms, at a fixed lattice. Each cell is a periodic stack of 200 to 350 atoms or so, and a charge's images are corrected for in a model of layered dielectrics. Each charge has the lowest form that a search found near that site with the charge kept at the defect. Where a level lies outside the stack's gap, one of its charges is only metastable, and may lie several eV over a form that gives its carrier to the bands. A layer's band edges are calculated apart, in the same functional on a k-mesh, and lined up by the potential at its inner atoms. They are the bulk material's, and lack a thin layer's confinement, though a monolayer's are those of the lone sheet. A crystal's have r²SCAN's shift from spin–orbit coupling, which nothing else has, and a glass's lie in the tails of its bands. Against 10 measured levels of dangling bonds at Si and SiC under SiO₂, HSE06 was 0.58 eV off on average (28% of the gap). That failed our check, as it did no better between like cases than predicting no change. On Si its +1/0 levels were on average 0.31 eV too low (28%), and its 0/−1 levels 0.13 eV too high (12%). On SiC those of a C adatom over a second-layer C, which may not be the measured centre, were 2.01 eV too high (62%). Against 46 measured levels of main-group defects in bulk crystals, placed in the middle of such stacks' channels, HSE06 gave a value for 43, and was 0.13 eV off on average (7% of the gap). That missed our marks, but beat predicting no change between like cases. Against 24 measured levels of transition metals placed likewise, HSE06 was 0.18 eV off on average (13% of the gap). That passed our check. Against 9 measured levels in insulators, which are less surely assigned, HSE06 gave a value for 7, and was 0.54 eV off on average (8% of the insulator's calculated gap), mostly too low. That missed our marks, but beat predicting no change between like cases. Against 36 measured valence offsets at insulators, HSE06 was 0.73 eV off on average (36% of their size), mostly too low. That missed our marks, but beat predicting no change between like cases. HSE06's isotropic hyperfine couplings were a median of 22% from 9 measured ones. That missed our marks, but beat predicting no change between like cases. No vacancy was annealed. An ionic glass can close up around an ionised one, so charge +2 may reach lower forms, which would raise its levels. In two bulk cells of amorphous IGZO, anneals gained 0.5 to 0.9 eV, though much of that may have been the glass's own ageing."], "members": [{"member": "6.6 Å into the amorphous HfO₂ from interface 2, the lower (001) face of Si under HfO₂ (at O233, which was bonded to three Hf)", "HSE06": 1.26, "HISS": 1.44, "TASK": 1.16, "r²SCAN": 1.01}, {"member": "5.2 Å into the amorphous HfO₂ from interface 2, the lower (001) face of Si under HfO₂ (at O183, which was bonded to three Hf)", "note": "In HSE06's charge +2 every held start rebonded, so that the defect left the site at which it was made, or spread into the glass. A level to a charge that stayed includes that rearrangement, which needn't be undone when the carrier returns. In r²SCAN charge +2 lies 0.70 eV lower, by its relaxation alone, once the defect has moved to a site nearby, which r²SCAN's values leave out and the other functionals' include. So its levels and U with that charge don't compare with theirs. In charge +2 the atoms ended in different forms in HSE06 and r²SCAN, so part of their difference is one of structure.", "HSE06": 1.8, "HISS": 2.05, "TASK": 1.56, "r²SCAN": 1.2}, {"member": "4.2 Å into the amorphous HfO₂ from interface 2, the lower (001) face of Si under HfO₂ (at O196, which was bonded to three Hf)", "note": "In HSE06's charge +2 every held start rebonded, so that the defect left the site at which it was made, or spread into the glass. A level to a charge that stayed includes that rearrangement, which needn't be undone when the carrier returns. A cell of twice the area moves HSE06's energy of charge +2 by -0.50 eV, so the values aren't converged to better than that."}]}, {"quantity": "the level +1/0, in eV over the valence edge of Si", "methods_and_checks": ["Plane-wave PAW DFT, with waves that fade out about a cutoff of 510 eV and end at 561, the one k-point (¼, ¼, ¼) and 0.01 eV of Gaussian smearing. The meta-GGA r²SCAN and the screened hybrid HSE06 each relaxed all the atoms, at a fixed lattice. Each cell is a periodic stack of 200 to 350 atoms or so, and a charge's images are corrected for in a model of layered dielectrics. Each charge has the lowest form that a search found near that site with the charge kept at the defect. Where a level lies outside the stack's gap, one of its charges is only metastable, and may lie several eV over a form that gives its carrier to the bands. A layer's band edges are calculated apart, in the same functional on a k-mesh, and lined up by the potential at its inner atoms. They are the bulk material's, and lack a thin layer's confinement, though a monolayer's are those of the lone sheet. A crystal's have r²SCAN's shift from spin–orbit coupling, which nothing else has, and a glass's lie in the tails of its bands. Against 10 measured levels of dangling bonds at Si and SiC under SiO₂, HSE06 was 0.58 eV off on average (28% of the gap). That failed our check, as it did no better between like cases than predicting no change. On Si its +1/0 levels were on average 0.31 eV too low (28%), and its 0/−1 levels 0.13 eV too high (12%). On SiC those of a C adatom over a second-layer C, which may not be the measured centre, were 2.01 eV too high (62%). Against 46 measured levels of main-group defects in bulk crystals, placed in the middle of such stacks' channels, HSE06 gave a value for 43, and was 0.13 eV off on average (7% of the gap). That missed our marks, but beat predicting no change between like cases. Against 24 measured levels of transition metals placed likewise, HSE06 was 0.18 eV off on average (13% of the gap). That passed our check. Against 9 measured levels in insulators, which are less surely assigned, HSE06 gave a value for 7, and was 0.54 eV off on average (8% of the insulator's calculated gap), mostly too low. That missed our marks, but beat predicting no change between like cases. Against 36 measured valence offsets at insulators, HSE06 was 0.73 eV off on average (36% of their size), mostly too low. That missed our marks, but beat predicting no change between like cases. HSE06's isotropic hyperfine couplings were a median of 22% from 9 measured ones. That missed our marks, but beat predicting no change between like cases. No vacancy was annealed. An ionic glass can close up around an ionised one, so charge +2 may reach lower forms, which would raise its levels. In two bulk cells of amorphous IGZO, anneals gained 0.5 to 0.9 eV, though much of that may have been the glass's own ageing."], "members": [{"member": "6.6 Å into the amorphous HfO₂ from interface 2, the lower (001) face of Si under HfO₂ (at O233, which was bonded to three Hf)", "note": "In HSE06 these two charges are never the lowest together.", "HSE06": 1.11, "HISS": 1.32, "TASK": 1.0, "r²SCAN": 0.95}, {"member": "5.2 Å into the amorphous HfO₂ from interface 2, the lower (001) face of Si under HfO₂ (at O183, which was bonded to three Hf)", "note": "In HSE06 these two charges are never the lowest together. In HSE06's charge +2 every held start rebonded, so that the defect left the site at which it was made, or spread into the glass. A level to a charge that stayed includes that rearrangement, which needn't be undone when the carrier returns. In r²SCAN charge +2 lies 0.70 eV lower, by its relaxation alone, once the defect has moved to a site nearby, which r²SCAN's values leave out and the other functionals' include. So its levels and U with that charge don't compare with theirs. In charge +2 the atoms ended in different forms in HSE06 and r²SCAN, so part of their difference is one of structure.", "HSE06": 1.14, "HISS": 1.33, "TASK": 1.06, "r²SCAN": 0.94}, {"member": "4.2 Å into the amorphous HfO₂ from interface 2, the lower (001) face of Si under HfO₂ (at O196, which was bonded to three Hf)", "note": "In HSE06 these two charges are never the lowest together. In HSE06's charge +2 every held start rebonded, so that the defect left the site at which it was made, or spread into the glass. A level to a charge that stayed includes that rearrangement, which needn't be undone when the carrier returns. A cell of twice the area moves HSE06's energy of charge +2 by -0.50 eV, so the values aren't converged to better than that.", "HSE06": 0.95, "HISS": 1.15, "TASK": 0.86, "r²SCAN": 0.75}, {"member": "3.2 Å into the amorphous HfO₂ from interface 2, the lower (001) face of Si under HfO₂ (at O175, which was bonded to three Hf)", "note": "A cell of twice the area moves HSE06's energy of charge +2 by -0.17 eV, so the values aren't converged to better than that.", "HSE06": 1.06, "HISS": 1.26, "TASK": 1.05, "r²SCAN": 0.88}, {"member": "2.6 Å into the amorphous HfO₂ from interface 2, the lower (001) face of Si under HfO₂ (at O155, which was bonded to three Hf)", "HSE06": 1.58, "HISS": 1.86, "TASK": 1.56, "r²SCAN": 1.33}, {"member": "1.0 Å into the amorphous HfO₂ from interface 2, the lower (001) face of Si under HfO₂ (at O120, which was bonded to one Hf and one Si)", "HSE06": 0.04, "HISS": 0.25, "TASK": -0.23, "r²SCAN": -0.16}], "agreement": {"margin": 0.05, "HISS against HSE06": {"on_each_member's_sign": {"agree": 5, "disagree": 0, "too_close_to_tell": 1}, "on_each_pair's_order": {"agree": 13, "disagree": 0, "too_close_to_tell": 2}, "mean_difference": 0.215, "mean_absolute_difference_as_percent_of_the_mean_size": 21.9, "mean_absolute_difference_in_changes_between_members_as_percent_of_their_mean_size": 5.9}, "TASK against HSE06": {"on_each_member's_sign": {"agree": 5, "disagree": 0, "too_close_to_tell": 1}, "on_each_pair's_order": {"agree": 12, "disagree": 0, "too_close_to_tell": 3}, "mean_difference": -0.0967, "mean_absolute_difference_as_percent_of_the_mean_size": 9.9, "mean_absolute_difference_in_changes_between_members_as_percent_of_their_mean_size": 19.0}, "r²SCAN against HSE06": {"on_each_member's_sign": {"agree": 5, "disagree": 0, "too_close_to_tell": 1}, "on_each_pair's_order": {"agree": 13, "disagree": 0, "too_close_to_tell": 2}, "mean_difference": -0.198, "mean_absolute_difference_as_percent_of_the_mean_size": 20.2, "mean_absolute_difference_in_changes_between_members_as_percent_of_their_mean_size": 6.1}}}, {"quantity": "the formation energy of charge +2, in eV, with atoms exchanged with their elements and the Fermi level at the valence edge of Si", "methods_and_checks": ["Plane-wave PAW DFT, with waves that fade out about a cutoff of 510 eV and end at 561, the one k-point (¼, ¼, ¼) and 0.01 eV of Gaussian smearing. The meta-GGA r²SCAN and the screened hybrid HSE06 each relaxed all the atoms, at a fixed lattice. Each cell is a periodic stack of 200 to 350 atoms or so, and a charge's images are corrected for in a model of layered dielectrics. Each charge has the lowest form that a search found near that site with the charge kept at the defect. Where a level lies outside the stack's gap, one of its charges is only metastable, and may lie several eV over a form that gives its carrier to the bands. A layer's band edges are calculated apart, in the same functional on a k-mesh, and lined up by the potential at its inner atoms. They are the bulk material's, and lack a thin layer's confinement, though a monolayer's are those of the lone sheet. A crystal's have r²SCAN's shift from spin–orbit coupling, which nothing else has, and a glass's lie in the tails of its bands. Against 10 measured levels of dangling bonds at Si and SiC under SiO₂, HSE06 was 0.58 eV off on average (28% of the gap). That failed our check, as it did no better between like cases than predicting no change. On Si its +1/0 levels were on average 0.31 eV too low (28%), and its 0/−1 levels 0.13 eV too high (12%). On SiC those of a C adatom over a second-layer C, which may not be the measured centre, were 2.01 eV too high (62%). Against 46 measured levels of main-group defects in bulk crystals, placed in the middle of such stacks' channels, HSE06 gave a value for 43, and was 0.13 eV off on average (7% of the gap). That missed our marks, but beat predicting no change between like cases. Against 24 measured levels of transition metals placed likewise, HSE06 was 0.18 eV off on average (13% of the gap). That passed our check. Against 9 measured levels in insulators, which are less surely assigned, HSE06 gave a value for 7, and was 0.54 eV off on average (8% of the insulator's calculated gap), mostly too low. That missed our marks, but beat predicting no change between like cases. Against 36 measured valence offsets at insulators, HSE06 was 0.73 eV off on average (36% of their size), mostly too low. That missed our marks, but beat predicting no change between like cases. HSE06's isotropic hyperfine couplings were a median of 22% from 9 measured ones. That missed our marks, but beat predicting no change between like cases. No vacancy was annealed. An ionic glass can close up around an ionised one, so charge +2 may reach lower forms, which would raise its levels. In two bulk cells of amorphous IGZO, anneals gained 0.5 to 0.9 eV, though much of that may have been the glass's own ageing."], "members": [{"member": "6.6 Å into the amorphous HfO₂ from interface 2, the lower (001) face of Si under HfO₂ (at O233, which was bonded to three Hf)", "HSE06": 3.7, "HISS": 3.7, "r²SCAN": 4.5}, {"member": "5.2 Å into the amorphous HfO₂ from interface 2, the lower (001) face of Si under HfO₂ (at O183, which was bonded to three Hf)", "note": "In HSE06's charge +2 every held start rebonded, so that the defect left the site at which it was made, or spread into the glass. A level to a charge that stayed includes that rearrangement, which needn't be undone when the carrier returns. In r²SCAN charge +2 lies 0.70 eV lower, by its relaxation alone, once the defect has moved to a site nearby, which r²SCAN's values leave out and the other functionals' include. So its levels and U with that charge don't compare with theirs. In charge +2 the atoms ended in different forms in HSE06 and r²SCAN, so part of their difference is one of structure.", "HSE06": 3.08, "HISS": 2.99, "r²SCAN": 4.53}, {"member": "4.2 Å into the amorphous HfO₂ from interface 2, the lower (001) face of Si under HfO₂ (at O196, which was bonded to three Hf)", "note": "In HSE06's charge +2 every held start rebonded, so that the defect left the site at which it was made, or spread into the glass. A level to a charge that stayed includes that rearrangement, which needn't be undone when the carrier returns. A cell of twice the area moves HSE06's energy of charge +2 by -0.50 eV, so the values aren't converged to better than that."}, {"member": "3.2 Å into the amorphous HfO₂ from interface 2, the lower (001) face of Si under HfO₂ (at O175, which was bonded to three Hf)", "note": "A cell of twice the area moves HSE06's energy of charge +2 by -0.17 eV, so the values aren't converged to better than that.", "HSE06": 5.28, "HISS": 5.36, "r²SCAN": 5.95}, {"member": "2.6 Å into the amorphous HfO₂ from interface 2, the lower (001) face of Si under HfO₂ (at O155, which was bonded to three Hf)", "HSE06": 3.3, "HISS": 3.25, "r²SCAN": 4.05}, {"member": "1.0 Å into the amorphous HfO₂ from interface 2, the lower (001) face of Si under HfO₂ (at O120, which was bonded to one Hf and one Si)", "HSE06": 5.08, "HISS": 5.13, "r²SCAN": 5.75}]}, {"quantity": "the formation energy of charge +1, in eV, with atoms exchanged with their elements and the Fermi level at the valence edge of Si", "methods_and_checks": ["Plane-wave PAW DFT, with waves that fade out about a cutoff of 510 eV and end at 561, the one k-point (¼, ¼, ¼) and 0.01 eV of Gaussian smearing. The meta-GGA r²SCAN and the screened hybrid HSE06 each relaxed all the atoms, at a fixed lattice. Each cell is a periodic stack of 200 to 350 atoms or so, and a charge's images are corrected for in a model of layered dielectrics. Each charge has the lowest form that a search found near that site with the charge kept at the defect. Where a level lies outside the stack's gap, one of its charges is only metastable, and may lie several eV over a form that gives its carrier to the bands. A layer's band edges are calculated apart, in the same functional on a k-mesh, and lined up by the potential at its inner atoms. They are the bulk material's, and lack a thin layer's confinement, though a monolayer's are those of the lone sheet. A crystal's have r²SCAN's shift from spin–orbit coupling, which nothing else has, and a glass's lie in the tails of its bands. Against 10 measured levels of dangling bonds at Si and SiC under SiO₂, HSE06 was 0.58 eV off on average (28% of the gap). That failed our check, as it did no better between like cases than predicting no change. On Si its +1/0 levels were on average 0.31 eV too low (28%), and its 0/−1 levels 0.13 eV too high (12%). On SiC those of a C adatom over a second-layer C, which may not be the measured centre, were 2.01 eV too high (62%). Against 46 measured levels of main-group defects in bulk crystals, placed in the middle of such stacks' channels, HSE06 gave a value for 43, and was 0.13 eV off on average (7% of the gap). That missed our marks, but beat predicting no change between like cases. Against 24 measured levels of transition metals placed likewise, HSE06 was 0.18 eV off on average (13% of the gap). That passed our check. Against 9 measured levels in insulators, which are less surely assigned, HSE06 gave a value for 7, and was 0.54 eV off on average (8% of the insulator's calculated gap), mostly too low. That missed our marks, but beat predicting no change between like cases. Against 36 measured valence offsets at insulators, HSE06 was 0.73 eV off on average (36% of their size), mostly too low. That missed our marks, but beat predicting no change between like cases. HSE06's isotropic hyperfine couplings were a median of 22% from 9 measured ones. That missed our marks, but beat predicting no change between like cases. No vacancy was annealed. An ionic glass can close up around an ionised one, so charge +2 may reach lower forms, which would raise its levels. In two bulk cells of amorphous IGZO, anneals gained 0.5 to 0.9 eV, though much of that may have been the glass's own ageing."], "members": [{"member": "6.6 Å into the amorphous HfO₂ from interface 2, the lower (001) face of Si under HfO₂ (at O233, which was bonded to three Hf)", "HSE06": 5.1, "HISS": 5.25, "r²SCAN": 5.58}, {"member": "5.2 Å into the amorphous HfO₂ from interface 2, the lower (001) face of Si under HfO₂ (at O183, which was bonded to three Hf)", "note": "In HSE06's charge +2 every held start rebonded, so that the defect left the site at which it was made, or spread into the glass. A level to a charge that stayed includes that rearrangement, which needn't be undone when the carrier returns. In r²SCAN charge +2 lies 0.70 eV lower, by its relaxation alone, once the defect has moved to a site nearby, which r²SCAN's values leave out and the other functionals' include. So its levels and U with that charge don't compare with theirs. In charge +2 the atoms ended in different forms in HSE06 and r²SCAN, so part of their difference is one of structure.", "HSE06": 5.53, "HISS": 5.75, "r²SCAN": 5.99}, {"member": "4.2 Å into the amorphous HfO₂ from interface 2, the lower (001) face of Si under HfO₂ (at O196, which was bonded to three Hf)", "note": "In HSE06's charge +2 every held start rebonded, so that the defect left the site at which it was made, or spread into the glass. A level to a charge that stayed includes that rearrangement, which needn't be undone when the carrier returns. A cell of twice the area moves HSE06's energy of charge +2 by -0.50 eV, so the values aren't converged to better than that.", "HSE06": 5.68, "HISS": 5.87, "r²SCAN": 6.15}, {"member": "3.2 Å into the amorphous HfO₂ from interface 2, the lower (001) face of Si under HfO₂ (at O175, which was bonded to three Hf)", "note": "A cell of twice the area moves HSE06's energy of charge +2 by -0.17 eV, so the values aren't converged to better than that.", "HSE06": 5.59, "HISS": 5.78, "r²SCAN": 6.03}, {"member": "2.6 Å into the amorphous HfO₂ from interface 2, the lower (001) face of Si under HfO₂ (at O155, which was bonded to three Hf)", "HSE06": 4.6, "HISS": 4.7, "r²SCAN": 5.09}, {"member": "1.0 Å into the amorphous HfO₂ from interface 2, the lower (001) face of Si under HfO₂ (at O120, which was bonded to one Hf and one Si)", "HSE06": 5.05, "HISS": 5.2, "r²SCAN": 5.45}], "agreement": {"margin": 0.05, "all methods": {"on_each_member's_sign": {"agree": 6, "disagree": 0}, "on_each_pair's_order": {"agree": 13, "disagree": 0, "too_close_to_tell": 2}}, "HISS against HSE06": {"on_each_member's_sign": {"agree": 6, "disagree": 0}, "on_each_pair's_order": {"agree": 13, "disagree": 0, "too_close_to_tell": 2}, "mean_difference": 0.167, "mean_absolute_difference_as_percent_of_the_mean_size": 3.2, "mean_absolute_difference_in_changes_between_members_as_percent_of_their_mean_size": 10.2}, "r²SCAN against HSE06": {"on_each_member's_sign": {"agree": 6, "disagree": 0}, "on_each_pair's_order": {"agree": 13, "disagree": 0, "too_close_to_tell": 2}, "mean_difference": 0.457, "mean_absolute_difference_as_percent_of_the_mean_size": 8.7, "mean_absolute_difference_in_changes_between_members_as_percent_of_their_mean_size": 7.8}}}, {"quantity": "the formation energy of charge 0, in eV, with atoms exchanged with their elements", "methods_and_checks": ["Plane-wave PAW DFT, with waves that fade out about a cutoff of 510 eV and end at 561, the one k-point (¼, ¼, ¼) and 0.01 eV of Gaussian smearing. The meta-GGA r²SCAN and the screened hybrid HSE06 each relaxed all the atoms, at a fixed lattice. Each cell is a periodic stack of 200 to 350 atoms or so, and a charge's images are corrected for in a model of layered dielectrics. Each charge has the lowest form that a search found near that site with the charge kept at the defect. Where a level lies outside the stack's gap, one of its charges is only metastable, and may lie several eV over a form that gives its carrier to the bands. A layer's band edges are calculated apart, in the same functional on a k-mesh, and lined up by the potential at its inner atoms. They are the bulk material's, and lack a thin layer's confinement, though a monolayer's are those of the lone sheet. A crystal's have r²SCAN's shift from spin–orbit coupling, which nothing else has, and a glass's lie in the tails of its bands. Against 10 measured levels of dangling bonds at Si and SiC under SiO₂, HSE06 was 0.58 eV off on average (28% of the gap). That failed our check, as it did no better between like cases than predicting no change. On Si its +1/0 levels were on average 0.31 eV too low (28%), and its 0/−1 levels 0.13 eV too high (12%). On SiC those of a C adatom over a second-layer C, which may not be the measured centre, were 2.01 eV too high (62%). Against 46 measured levels of main-group defects in bulk crystals, placed in the middle of such stacks' channels, HSE06 gave a value for 43, and was 0.13 eV off on average (7% of the gap). That missed our marks, but beat predicting no change between like cases. Against 24 measured levels of transition metals placed likewise, HSE06 was 0.18 eV off on average (13% of the gap). That passed our check. Against 9 measured levels in insulators, which are less surely assigned, HSE06 gave a value for 7, and was 0.54 eV off on average (8% of the insulator's calculated gap), mostly too low. That missed our marks, but beat predicting no change between like cases. Against 36 measured valence offsets at insulators, HSE06 was 0.73 eV off on average (36% of their size), mostly too low. That missed our marks, but beat predicting no change between like cases. HSE06's isotropic hyperfine couplings were a median of 22% from 9 measured ones. That missed our marks, but beat predicting no change between like cases. No vacancy was annealed. An ionic glass can close up around an ionised one, so charge +2 may reach lower forms, which would raise its levels. In two bulk cells of amorphous IGZO, anneals gained 0.5 to 0.9 eV, though much of that may have been the glass's own ageing."], "members": [{"member": "6.6 Å into the amorphous HfO₂ from interface 2, the lower (001) face of Si under HfO₂ (at O233, which was bonded to three Hf)", "HSE06": 6.21, "HISS": 6.57, "r²SCAN": 6.52}, {"member": "5.2 Å into the amorphous HfO₂ from interface 2, the lower (001) face of Si under HfO₂ (at O183, which was bonded to three Hf)", "note": "In HSE06's charge +2 every held start rebonded, so that the defect left the site at which it was made, or spread into the glass. A level to a charge that stayed includes that rearrangement, which needn't be undone when the carrier returns. In r²SCAN charge +2 lies 0.70 eV lower, by its relaxation alone, once the defect has moved to a site nearby, which r²SCAN's values leave out and the other functionals' include. So its levels and U with that charge don't compare with theirs. In charge +2 the atoms ended in different forms in HSE06 and r²SCAN, so part of their difference is one of structure.", "HSE06": 6.67, "HISS": 7.09, "r²SCAN": 6.94}, {"member": "4.2 Å into the amorphous HfO₂ from interface 2, the lower (001) face of Si under HfO₂ (at O196, which was bonded to three Hf)", "note": "In HSE06's charge +2 every held start rebonded, so that the defect left the site at which it was made, or spread into the glass. A level to a charge that stayed includes that rearrangement, which needn't be undone when the carrier returns. A cell of twice the area moves HSE06's energy of charge +2 by -0.50 eV, so the values aren't converged to better than that.", "HSE06": 6.62, "HISS": 7.01, "r²SCAN": 6.9}, {"member": "3.2 Å into the amorphous HfO₂ from interface 2, the lower (001) face of Si under HfO₂ (at O175, which was bonded to three Hf)", "note": "A cell of twice the area moves HSE06's energy of charge +2 by -0.17 eV, so the values aren't converged to better than that.", "HSE06": 6.65, "HISS": 7.03, "r²SCAN": 6.91}, {"member": "2.6 Å into the amorphous HfO₂ from interface 2, the lower (001) face of Si under HfO₂ (at O155, which was bonded to three Hf)", "HSE06": 6.19, "HISS": 6.56, "r²SCAN": 6.42}, {"member": "1.0 Å into the amorphous HfO₂ from interface 2, the lower (001) face of Si under HfO₂ (at O120, which was bonded to one Hf and one Si)", "HSE06": 5.09, "HISS": 5.45, "r²SCAN": 5.28}], "agreement": {"margin": 0.05, "all methods": {"on_each_member's_sign": {"agree": 6, "disagree": 0}, "on_each_pair's_order": {"agree": 11, "disagree": 0, "too_close_to_tell": 4}}, "HISS against HSE06": {"on_each_member's_sign": {"agree": 6, "disagree": 0}, "on_each_pair's_order": {"agree": 11, "disagree": 0, "too_close_to_tell": 4}, "mean_difference": 0.38, "mean_absolute_difference_as_percent_of_the_mean_size": 6.1, "mean_absolute_difference_in_changes_between_members_as_percent_of_their_mean_size": 4.1}, "r²SCAN against HSE06": {"on_each_member's_sign": {"agree": 6, "disagree": 0}, "on_each_pair's_order": {"agree": 11, "disagree": 0, "too_close_to_tell": 4}, "mean_difference": 0.257, "mean_absolute_difference_as_percent_of_the_mean_size": 4.1, "mean_absolute_difference_in_changes_between_members_as_percent_of_their_mean_size": 7.8}}}]}